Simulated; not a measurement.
{"formula": "V2W6Mo", "space_group": "P-3m1", "property": "optical response and colour of a metal", "method": {"name": "r²SCAN", "program": "dft", "known_error": "In our tests on 21 metals, its reflectance near 633 nm missed the measured one by 4 percentage points in the median, but by 19 to 28 in copper, TiN and AuAl₂, and in an earlier test by 38 in VN."}, "notes": ["The spectrum is that of independent particles, without local fields or spin–orbit coupling. The free electrons' damping isn't calculated, but taken as 0.1 eV. The transitions between bands are smeared by 0.1 eV, and their lifetimes, which would smooth peaks and dips, are left out.", "A reflectance is a flat surface's at normal incidence, and the colour is that of its mirror reflection in daylight. They and ε are means over polarisations. The film is free-standing and has that mean ε, and the sunlight is AM1.5G. The sphere is far smaller than the wavelength, and a value for a range is a mean over photon energy.", "The lowest plasmon is taken as the first energy at which ε₁ rises through zero with an ε₂ under 2, or under 5 if that zero is sharp. The strongest peak of energy loss can lie far higher. Over 8 eV ε₁ often grazes zero, so the plasmon can be many eV wide, and another zero could have counted. Its energy hasn't been tested against measurement."], "structure": {"cell": {"a": 4.434, "c": 8.092}, "sites": [["V", "2d", "1/3", "2/3", 0.4455], ["W", "2c", 0, 0, 0.3371], ["W", "2d", "1/3", "2/3", 0.113], ["W", "2d", "1/3", "2/3", 0.7727], ["Mo", "1a", 0, 0, 0]], "relaxed_in": "r²SCAN", "starting_structure": "a calculated one from the Alexandria database"}, "values": {"unscreened_plasma_energy_of_free_electrons_eV": 6.49, "polarisation_of_plasmon_and_onset": "none, as they are those of the mean ε", "lowest_plasmon_eV": 10.81, "interband_onset_eV": null, "reflectance_percent": {"450 nm": 53, "550 nm": 54, "633 nm": 58, "650 nm": 58}, "permittivity_at_633_nm": {"ε1": -0.88, "ε2": 25}, "interband_ε2": {"0.5 eV": 33, "0.75 eV": 35, "1 eV": 39, "1.25 eV": 36, "1.5 eV": 32, "2 eV": 24, "3 eV": 21, "5 eV": 24}, "plasmonic_quality_−ε1/ε2_at_633_nm": 0.04, "colour_CIELAB": {"L*": 79, "a*": 2, "b*": 2, "C*": 2}, "sunlight_absorbed_by_an_opaque_piece_percent": 37, "daylight_through_a_10_nm_film_percent": 19, "width_of_hyperbolic_range_eV": 0.0, "absorption_of_a_small_sphere_in_water_um2_per_um3": {"400 to 700 nm": 11, "700 to 1350 nm": 4.1}, "mean_interband_ε2_from_800_to_2500_nm": 36}, "ground_state": {"method": "r²SCAN", "program": "dft", "energy_above_hull_meV_per_atom": 22, "magnetic_order": "none"}, "notes_on_the_results": {"notes": ["The mean ε₁ first rises through zero at 2.05 eV, but with an ε₂ of 24 that is too damped to count as a plasmon. The lowest zero that is sharp, or has little loss, is the plasmon at 10.81 eV.", "Up to 8 eV, the mean ε₂ of the transitions between bands has a local peak of 24 at 5.0 eV. It is already over 1 at 0.3 eV, the lowest energy that is looked at, so no onset is given. A clear window, in which it stays under 1 just above the plasmon, is looked for only where the plasmon lies under 5 eV.", "The absorption of a small sphere of it in water has no strong, clear peak between 0.5 and 5 eV, but rises to 22 μm² per μm³ by 5 eV. The sphere's plasmon needs ε₁ near −3.5 and a small ε₂.", "From 2.02 eV to 2.14 eV, ε₁ is negative for one polarisation and positive for another. But to count as hyperbolic it has to be larger in size than ε₂ in both, and no such range is 0.05 eV wide. Within that stretch it comes nearest at 2.07 eV, where ε is 0.58 + 24i across c and −0.53 + 24i along c."]}, "run_times": {"this_property": ["r²SCAN single point with independent-particle optics (9 atoms, 576 k-points, 151 bands, k·p interpolation between the k-points): 2.5 min on 4 vCPUs (AMD EPYC)."]}}